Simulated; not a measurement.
{"material": "amorphous SiO₂/largely crystalline HfO₂ with an oxide layer of 50% Ce and 50% Zr", "family": "dipole layers between amorphous silica and largely crystalline hafnia", "design": {"dopant": "Ce", "codopant": "Zr", "share": 50}, "added_cations_1e14_per_cm2": {"Ce": 3.63, "Zr": 3.63}, "method": "Learned potentials made this structure. NEP89 quenched the two films, and PET-MAD relaxed them, and then, with every mass set to 25 u, melted the middle of the stack at 5000 K, held it at 3200 K for 4.5 ps, cooled it to 1400 K in 9 ps and then to 100 K, and relaxed it. r²SCAN at 500 eV (PAW, Γ point, dipole correction) then relaxed it for up to 12 steps, towards 0.12 eV/Å. Atoms tagged 0 stayed where the potentials put them, and those tagged 2 moved as one body. The undoped stacks' and crystalline oxides' values were calculated beforehand in the DFT code, with the same PAW files. A threshold shift is the vacuum step of a blank, which is the same stack with a layer of HfO₂, less this stack's.", "check_against_measurements": "This method missed its check: for six elements, differences between mean shifts were 0.32 V off, where 0.25 was allowed and predicting no change gives 0.44. That supports a large change's direction, and not its size. The other quantities are unchecked. No measured shift was compared for Ce. No measured shift was compared for Zr.", "limits": "There is no silicon channel, gate metal or fixed charge, and the layer was put at the interface by hand. The potentials have no explicit long-range electrostatics. PET-MAD's energies favour large dipoles more than r²SCAN's do, so it probably exaggerates differences between layers. The slab's free faces can set its gap. The melt's height is fixed by an assumed volume for each oxide, which the added thickness mostly repeats.", "note": "This is one small glass. Its step scatters from glass to glass by 0.6 to 1.2 V, depending on the layer, so only the mean of many is a prediction. A state's shares are as the DFT code divides it among the atoms, and another division would give other shares.", "zero_of_the_shifts": "The blank only adds HfO₂ to HfO₂, which should shift nothing, yet its vacuum step lies 0.26 ± 0.05 V from that of the stack with no layer, for an unknown cause. So the zero of these shifts is unsure by about that much, and those from the blank were mostly more negative than the measured ones.", "threshold_shift_of_all_cells_V": {"mean": -0.404, "standard_error": 0.06, "cells": 124, "mean_from_the_stack_with_no_layer": -0.144}, "r2SCAN": {"vacuum_step_hafnia_less_silica_eV": -0.369, "slab_gap_eV": 0.434, "highest_filled_state_shares": {"O": 0.96, "Si": 0.0, "Hf": 0.04, "Ce": 0.0, "Zr": 0.0}, "lowest_empty_state_shares": {"O": 0.04, "Si": 0.0, "Hf": 0.0, "Ce": 0.96, "Zr": 0.0}, "threshold_shift_V": -0.547, "largest_force_left_eV_per_angstrom": 0.071, "dopants": {"Ce": {"effective_coordination_number": 4.28, "oxygen_bond_angstrom": 2.184, "share_of_its_oxygens_on_Si": 0.33, "share_of_its_oxygens_on_Hf": 0.61}, "Zr": {"effective_coordination_number": 5.46, "oxygen_bond_angstrom": 2.096, "share_of_its_oxygens_on_Si": 0.52, "share_of_its_oxygens_on_Hf": 0.57}}, "Si_O_Si_bridges": 36, "oxygens_on_one_Si": 24, "O_O_bonds": 0}, "structure_from_the_learned_potentials": {"cell_angstrom": [10.5, 10.5, 30.0], "elements": "O O O O O O O O O O Si O O Si O Si O Si Si Si O O Si O Si Si O O O O O O O O O Si Si Si Si O O O O Si Si Si Si O O O O O O Si O Si Si Si O Si Si O O O Si O O O O O O O O O Hf O O Hf O O O O Hf Hf O Hf Hf O O O O O O O Hf Hf Hf O O O Hf O O O O Hf O O O O O Hf Hf O O O O Hf O O O Hf Hf O O Hf Hf O O O Hf O Hf O O Hf Hf O Hf O Hf O O O O Ce O Zr O O Zr O O O O Ce O O O O O Ce Zr O Ce O O Zr", "tags": "111111010110011001101100110001111110100000001100101011010100010101000000212212122222111121121111122112211112221212222211212122112222211111212211111111111111111111111111", "positions_angstrom": [[9.432, 4.526, 16.373], [3.972, 3.962, 12.502], [8.732, 1.601, 12.444], [0.173, 10.33, 11.16], [0.479, 7.843, 12.701], [9.181, 6.321, 11.451], [4.453, 9.65, 7.06], [7.993, 4.116, 13.667], [8.537, 1.467, 6.612], [5.233, 9.381, 18.393], [3.863, 3.281, 13.971], [7.376, 3.233, 5.299], [0.946, 4.693, 7.301], [7.07, 4.639, 18.462], [5.602, 0.186, 10.874], [6.876, 3.673, 9.222], [5.668, 2.308, 6.824], [6.002, 1.012, 14.428], [1.052, 3.395, 10.713], [7.638, 4.477, 6.34], [7.551, 4.669, 10.282], [6.968, 2.115, 9.691], [7.037, 1.801, 6.084], [3.736, 7.984, 9.12], [8.478, 2.597, 13.677], [9.802, 10.069, 9.831], [4.227, 7.091, 6.713], [0.634, 2.072, 6.892], [2.06, 8.692, 7.194], [0.858, 2.448, 16.381], [2.304, 2.779, 14.195], [4.168, 5.905, 10.704], [6.23, 10.297, 13.393], [10.007, 3.899, 10.672], [9.333, 6.548, 14.272], [10.15, 5.696, 7.324], [5.575, 7.697, 15.295], [1.544, 3.213, 7.63], [5.978, 0.838, 9.471], [6.539, 0.26, 5.707], [0.088, 8.867, 9.026], [5.784, 6.479, 8.689], [7.687, 3.846, 7.838], [4.573, 2.698, 7.95], [3.236, 5.269, 11.846], [4.887, 7.095, 9.905], [0.469, 8.68, 7.444], [9.09, 5.178, 6.199], [5.864, 7.889, 10.919], [5.279, 3.87, 8.864], [5.416, 0.67, 15.881], [10.352, 9.984, 6.668], [1.312, 2.141, 11.712], [0.946, 3.268, 14.98], [9.738, 0.863, 8.799], [9.524, 7.186, 12.764], [5.798, 6.813, 7.082], [9.1, 5.187, 10.296], [4.536, 1.378, 8.906], [9.944, 0.983, 7.198], [3.575, 8.362, 7.53], [4.23, 8.323, 14.71], [6.461, 5.6, 6.253], [4.746, 1.891, 13.708], [6.073, 9.755, 6.924], [4.616, 1.139, 19.458], [9.519, 5.755, 8.818], [6.605, 8.215, 6.772], [3.15, 3.108, 7.289], [6.627, 10.364, 8.339], [1.504, 2.949, 9.218], [10.481, 7.232, 6.927], [4.646, 1.247, 22.884], [8.323, 9.67, 10.375], [1.144, 7.968, 24.273], [1.142, 9.222, 22.69], [9.907, 1.419, 18.134], [6.393, 5.384, 23.173], [7.862, 8.616, 19.575], [1.146, 6.497, 22.886], [6.392, 4.009, 24.643], [8.14, 9.224, 22.69], [9.894, 5.385, 23.173], [4.646, 2.717, 24.275], [5.319, 7.282, 16.881], [4.308, 0.549, 17.463], [0.088, 0.806, 12.848], [2.792, 9.765, 17.23], [8.143, 6.5, 22.883], [7.372, 1.199, 18.865], [2.866, 10.14, 20.942], [1.147, 3.971, 22.693], [9.935, 0.025, 20.917], [1.886, 4.71, 11.149], [4.654, 5.715, 20.396], [1.014, 9.219, 20.542], [0.921, 5.97, 20.01], [2.896, 1.569, 24.701], [2.894, 4.01, 24.652], [7.376, 1.865, 14.652], [8.914, 10.417, 19.166], [9.889, 1.57, 24.7], [2.896, 6.82, 24.701], [8.399, 7.035, 16.466], [2.259, 6.718, 16.788], [7.125, 8.117, 17.711], [9.714, 5.366, 20.963], [6.393, 9.26, 24.649], [8.144, 1.252, 22.875], [4.644, 6.499, 22.882], [8.606, 9.559, 17.183], [9.892, 0.134, 23.174], [6.226, 1.997, 20.091], [6.393, 6.818, 24.7], [9.894, 6.82, 24.699], [4.65, 9.223, 22.688], [4.641, 3.972, 22.692], [2.894, 0.134, 23.173], [1.199, 4.27, 18.708], [6.342, 0.214, 21.105], [1.143, 1.247, 22.89], [4.738, 9.65, 20.483], [4.646, 7.968, 24.273], [0.338, 9.644, 18.645], [2.894, 9.261, 24.642], [8.144, 2.718, 24.269], [8.796, 8.718, 15.123], [5.861, 4.0, 19.454], [8.144, 3.976, 22.687], [6.398, 1.567, 24.698], [8.143, 7.969, 24.274], [9.892, 4.012, 24.645], [6.396, 0.132, 23.173], [2.789, 5.454, 21.02], [4.622, 7.674, 20.073], [10.081, 3.397, 17.917], [8.324, 6.843, 20.647], [4.304, 4.163, 15.214], [1.144, 2.72, 24.278], [6.53, 5.924, 21.174], [2.895, 5.382, 23.178], [9.889, 9.262, 24.646], [10.322, 6.399, 18.356], [6.769, 8.8, 15.6], [0.268, 8.335, 15.762], [3.09, 4.338, 17.035], [2.041, 7.706, 19.502], [6.93, 9.314, 11.732], [7.314, 6.247, 18.822], [9.773, 10.455, 14.644], [0.146, 6.37, 16.447], [10.163, 2.709, 14.094], [1.886, 0.027, 13.553], [10.24, 7.708, 20.774], [8.372, 3.792, 18.896], [3.376, 0.568, 11.946], [6.279, 6.477, 14.521], [3.377, 9.171, 11.94], [6.699, 4.555, 16.902], [3.966, 5.705, 18.512], [2.91, 6.329, 12.999], [2.321, 8.206, 13.734], [7.709, 5.281, 15.288], [8.414, 8.43, 12.992], [0.555, 10.498, 16.716], [3.514, 2.378, 17.386], [1.252, 4.808, 15.376], [3.482, 7.735, 18.003]]}, "structure_after_r2SCAN": {"cell_angstrom": [10.5, 10.5, 30.0], "elements": "O O O O O O O O O O Si O O Si O Si O Si Si Si O O Si O Si Si O O O O O O O O O Si Si Si Si O O O O Si Si Si Si O O O O O O Si O Si Si Si O Si Si O O O Si O O O O O O O O O Hf O O Hf O O O O Hf Hf O Hf Hf O O O O O O O Hf Hf Hf O O O Hf O O O O Hf O O O O O Hf Hf O O O O Hf O O O Hf Hf O O Hf Hf O O O Hf O Hf O O Hf Hf O Hf O Hf O O O O Ce O Zr O O Zr O O O O Ce O O O O O Ce Zr O Ce O O Zr", "tags": "111111010110011001101100110001111110100000001100101011010100010101000000212212122222111121121111122112211112221212222211212122112222211111212211111111111111111111111111", "positions_angstrom": [[9.6, 4.49, 16.251], [4.11, 3.933, 12.417], [8.837, 1.596, 12.358], [0.196, 10.293, 11.137], [0.619, 7.85, 12.614], [9.24, 6.345, 11.393], [4.453, 9.65, 7.06], [8.148, 4.155, 13.507], [8.537, 1.467, 6.612], [5.395, 9.3, 18.251], [4.012, 3.256, 13.887], [7.376, 3.233, 5.299], [0.946, 4.693, 7.301], [7.248, 4.56, 18.318], [5.616, 0.163, 10.872], [6.876, 3.673, 9.222], [5.668, 2.308, 6.824], [6.163, 1.034, 14.372], [1.081, 3.376, 10.716], [7.638, 4.477, 6.34], [7.573, 4.656, 10.285], [6.963, 2.115, 9.696], [7.037, 1.801, 6.084], [3.736, 7.984, 9.12], [8.606, 2.635, 13.558], [9.807, 10.067, 9.815], [4.227, 7.091, 6.713], [0.634, 2.072, 6.892], [2.06, 8.692, 7.194], [0.974, 2.388, 16.233], [2.454, 2.752, 14.094], [4.166, 5.9, 10.669], [6.397, 10.298, 13.373], [10.042, 3.896, 10.695], [9.501, 6.543, 14.175], [10.15, 5.696, 7.324], [5.743, 7.671, 15.204], [1.544, 3.213, 7.63], [5.978, 0.838, 9.471], [6.539, 0.26, 5.707], [0.088, 8.867, 9.026], [5.784, 6.479, 8.689], [7.687, 3.846, 7.838], [4.573, 2.698, 7.95], [3.301, 5.232, 11.833], [4.89, 7.099, 9.897], [0.469, 8.68, 7.444], [9.09, 5.178, 6.199], [5.874, 7.876, 10.915], [5.279, 3.87, 8.864], [5.61, 0.694, 15.831], [10.352, 9.984, 6.668], [1.386, 2.091, 11.668], [1.085, 3.246, 14.863], [9.738, 0.863, 8.799], [9.651, 7.206, 12.682], [5.798, 6.813, 7.082], [9.122, 5.17, 10.289], [4.536, 1.378, 8.906], [9.944, 0.983, 7.198], [3.575, 8.362, 7.53], [4.389, 8.323, 14.654], [6.461, 5.6, 6.253], [4.882, 1.858, 13.628], [6.073, 9.755, 6.924], [4.859, 1.078, 19.348], [9.519, 5.755, 8.818], [6.605, 8.215, 6.772], [3.15, 3.108, 7.289], [6.627, 10.364, 8.339], [1.504, 2.949, 9.218], [10.481, 7.232, 6.927], [4.896, 1.048, 22.727], [8.327, 9.664, 10.336], [1.394, 7.769, 24.117], [1.391, 9.023, 22.534], [10.127, 1.336, 18.048], [6.643, 5.185, 23.016], [8.07, 8.519, 19.468], [1.396, 6.298, 22.729], [6.642, 3.81, 24.487], [8.39, 9.025, 22.534], [10.144, 5.186, 23.017], [4.896, 2.518, 24.118], [5.507, 7.176, 16.767], [4.473, 0.504, 17.384], [0.145, 0.77, 12.805], [2.954, 9.725, 17.101], [8.393, 6.301, 22.727], [7.616, 1.163, 18.811], [3.102, 10.009, 20.786], [1.397, 3.772, 22.537], [10.169, -0.119, 20.794], [1.93, 4.663, 11.191], [4.891, 5.616, 20.25], [1.248, 9.094, 20.41], [1.161, 5.856, 19.92], [3.146, 1.37, 24.544], [3.143, 3.811, 24.495], [7.51, 1.934, 14.562], [9.105, 10.318, 19.082], [10.139, 1.371, 24.544], [3.146, 6.622, 24.545], [8.594, 6.994, 16.374], [2.446, 6.704, 16.616], [7.295, 8.035, 17.633], [9.936, 5.229, 20.803], [6.643, 9.062, 24.492], [8.394, 1.053, 22.718], [4.894, 6.3, 22.725], [8.791, 9.504, 17.092], [10.141, -0.065, 23.018], [6.448, 1.923, 20.04], [6.642, 6.619, 24.544], [10.144, 6.621, 24.543], [4.9, 9.024, 22.532], [4.891, 3.773, 22.536], [3.143, -0.064, 23.017], [1.382, 4.178, 18.547], [6.585, 0.079, 20.953], [1.393, 1.048, 22.734], [4.975, 9.536, 20.352], [4.895, 7.769, 24.116], [0.535, 9.544, 18.52], [3.144, 9.062, 24.486], [8.394, 2.519, 24.113], [8.946, 8.695, 15.065], [6.032, 3.9, 19.276], [8.394, 3.777, 22.531], [6.648, 1.368, 24.541], [8.393, 7.77, 24.118], [10.142, 3.813, 24.488], [6.646, -0.067, 23.016], [3.029, 5.314, 20.865], [4.881, 7.562, 19.917], [10.245, 3.322, 17.783], [8.556, 6.722, 20.547], [4.476, 4.115, 15.131], [1.394, 2.521, 24.121], [6.776, 5.742, 21.02], [3.145, 5.183, 23.021], [10.139, 9.062, 24.489], [10.555, 6.332, 18.251], [6.928, 8.771, 15.549], [0.462, 8.313, 15.643], [3.236, 4.261, 16.945], [2.274, 7.594, 19.373], [6.985, 9.276, 11.716], [7.493, 6.163, 18.692], [9.92, 10.44, 14.593], [0.324, 6.334, 16.359], [10.294, 2.725, 13.972], [2.005, 0.026, 13.516], [10.486, 7.571, 20.647], [8.557, 3.731, 18.755], [3.433, 0.533, 11.973], [6.468, 6.492, 14.385], [3.483, 9.143, 11.978], [6.884, 4.493, 16.753], [4.112, 5.623, 18.375], [2.993, 6.256, 13.026], [2.412, 8.124, 13.779], [7.881, 5.271, 15.174], [8.55, 8.448, 12.93], [0.752, 10.46, 16.648], [3.555, 2.253, 17.26], [1.421, 4.77, 15.281], [3.687, 7.661, 17.877]]}, "run_times": ["melt and quench of 2 cells with the learned potential PET-MAD, 64 runs (168 atoms): 3,961 to 6,236 s each on 4 vCPUs (AMD EPYC, Intel Xeon).", "r²SCAN relaxation, 126 runs (168 atoms): 419 to 7,261 s each on 16 vCPUs (AMD EPYC, Intel Xeon).", "HSE06 single point, 4 runs (168 atoms): 572 to 2,660 s each on 16 vCPUs (AMD EPYC, Intel Xeon).", "r²SCAN relaxation, with no result as it passed its time limit: 21,604 s on 16 vCPUs (AMD EPYC)."]}